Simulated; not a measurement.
{"formula": "Mn2RhPt9", "space_group": "P4/mmm", "property": "electric field gradients and quadrupole couplings", "method": {"name": "r²SCAN", "program": "dft", "known_error": "These runs use the DFT code's usual PAW data, as the ground state did."}, "notes": ["The gradients are for atoms at rest. Vzz is the tensor's principal value of largest size. A site's number counts its element's sites in the structure's order.", "Spin–orbit coupling is left out, which can move the gradients at and beside Pt. In our tests it moved some heavy elements' by next to nothing, and Bi's in Bi₂Se₃ by over half.", "The gradients are those of the magnetic state, whose order, uneven filling of the orbitals or slight distortion can give a site a gradient or an asymmetry that the structure's symmetry forbids. Where it makes a site's atoms differ, the largest is given.", "The remaining notes are on the crystal's structure and ground state.", "The magnetic orders were compared without spin–orbit coupling, which is strong on Rh, and can change which is lowest.", "r²SCAN can give a metal moments that are too large, or that the real one lacks, and can choose the wrong order."], "caution": "Some of these results are doubtful; see the notes after them.", "values": {"sites": {"Mn": {"Vzz_1e21_V_per_m2": 0.0}, "Rh": {"Vzz_1e21_V_per_m2": -2.18, "asymmetry": 0.0}, "Pt1": {"Vzz_1e21_V_per_m2": -1.69, "asymmetry": 0.0, "Vzz_axis": "along c"}, "Pt2": {"Vzz_1e21_V_per_m2": -4.69, "asymmetry": 0.2, "Vzz_axis": "at right angles to c"}, "Pt3": {"Vzz_1e21_V_per_m2": -4.33, "asymmetry": 0.0, "Vzz_axis": "along c"}, "Pt4": {"Vzz_1e21_V_per_m2": -1.99, "asymmetry": 0.4, "Vzz_axis": "at right angles to c"}}}, "structure": {"cell": {"a": 3.912, "c": 11.739}, "sites": [["Mn", "2g", 0, 0, 0.3329], ["Rh", "1a", 0, 0, 0], ["Pt", "1c", 0.5, 0.5, 0], ["Pt", "2e", 0, 0.5, 0.5], ["Pt", "2h", 0.5, 0.5, 0.3347], ["Pt", "4i", 0, 0.5, 0.1681]], "relaxed_in": "r²SCAN", "starting_structure": "a calculated one from the Alexandria database"}, "ground_state": {"method": "r²SCAN", "program": "dft", "energy_above_hull_meV_per_atom": 10, "magnetic_order": "antiferromagnetic"}, "notes_on_the_results": {"notes": ["At Pt1, a coarser mesh of k-points changes the gradient by 14%.", "By Löwdin's projections in the DFT code, Pt2's d orbitals hold 9.01 electrons, and dxy + dx²−y² − (dxz + dyz)/2 − dz² is +0.11, with z along the axis of Vzz; Pt3's d orbitals hold 9.01 electrons, and dxy + dx²−y² − (dxz + dyz)/2 − dz² is +0.10, with z along the axis of Vzz; Pt4's d orbitals hold 8.97 electrons, and dxy + dx²−y² − (dxz + dyz)/2 − dz² is +0.06, with z along the axis of Vzz. These counts move charge from anions to cations, so they compare only between sites with like neighbours, and to about 0.03 electron. A positive imbalance makes Vzz more positive, but uneven p orbitals, which aren't counted, often outweigh it.", "At Mn, Vzz is under 0.005 in size, and is counted as zero.", "The gradient at Pt1, Pt2, Pt3 and Pt4 is what is left of large parts that cancel.", "At Rh, a coarser mesh of k-points may change the gradient by up to a quarter, or by 0.04 × 10²¹ V/m² where it is small.", "We haven't compared a gradient at Pt1, Pt2, Pt3 and Pt4 with measurement, so the known error doesn't cover it."]}, "run_times": {"this_property": ["r²SCAN single point with electric field gradients (24 atoms, 512 k-points, spin-polarised): 2.3 min on 16 vCPUs (Intel Xeon).", "r²SCAN single point with electric field gradients on a coarser k-mesh as a check (24 atoms, 294 k-points, spin-polarised): 2.0 min on 16 vCPUs (Intel Xeon).", "r²SCAN single point (24 atoms, 400 k-points, spin-polarised): 73 s on 16 vCPUs (AMD EPYC).", "Together these used 87 vCPU-minutes."]}}